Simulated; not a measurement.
{"material": "A free film of α (corundum, R-3c) Al2O3 with (10-10) faces, 12 layers of cations thick, at its crystal's own lattice, with 2 × (3 O replaced by 2 N) on each face of the cell", "series": ["A free film of α (corundum, R-3c) Al2O3 with (10-10) faces, 12 layers of cations thick, at its crystal's own lattice, with both faces ended alike. What changes is the ending."], "method": "Plane-wave PAW DFT in VASP 6.6.1, with static nuclei and a 600 eV cutoff, on a neutral periodic film of Al48O60N8 with 14 Å of vacuum and a dipole correction. It was cut from the crystal's r²SCAN+rVV10 structure (indexed on a cell of 4.750, 4.750 and 12.963 Å at 90.0°, 90.0° and 120.0°), with a face of 4.750 × 12.963 Å at 90.0°. Energies are on a 2×1 k-mesh that is shifted off Γ. There is no vibrational energy, substrate or electrode. The learned potential PET-MAD, with an electrostatic term of ours, relaxed 1733 arrangements of a face on 3 cuts of the crystal, with the inside held, and then 77 whole films. With its steps, r²SCAN+rVV10 relaxed 6 structures, and this is the lowest that keeps the phase. The others ended +0.16, +0.31, +0.80, +0.96 and +1.04 eV from it. No larger cell was searched, and no other phase unless the film fell into it. Every atom was free, with no symmetry. The other functionals' values are single points on that structure and on its crystal's. By our own marks, a film keeps its phase if at most a twentieth of its middle layers' bonds break, as few are new, and as vectors they lie within 0.35 Å of the crystal's on average. A bond that moves by over 1.2 Å counts as broken.", "known_errors": ["We have no measured energy for this sort of ending.", "The crystals' ionisation energies in HSE06, one-shot or self-consistent, against 9 from photoemission on oxides and GaN: 7% off on average (our mark is 10%), and 3 are too large in size; the changes between them are 71% off (mark 50%), and 24 of 27 go the right way. This missed our marks.", "A search with twice the effort, from another seed, found a lower form, by over 0.02 J/m², in 3 of 34 films with an ending or moved ions that keep their phase. The largest gain was 0.09 J/m², or 8% of their mean surface energy.", "The records give the forms so found, but a film with no such start may have missed as much.", "In PBEsol, Quantum ESPRESSO's energies for each area differ from VASP's by 1.1% on average, in 82 of our bare films.", "On average over the 27 of our bare Al2O3 films that had both, one-shot HSE06 differs from self-consistent HSE06 by 0.2% in the energy for each area, +0.06 eV (+0.8%) in the ionisation energy and -0.01 eV (-0.2%) in the gap."], "thickness_at_the_crystal's_density_nm": 1.65, "r²SCAN+rVV10_phase": "Of the 144 bonds that its middle has as cut, it has broken 0, and it has made 0 new. As vectors they lie 0.05 Å from the crystal's. The coordination there is 5.8. So it keeps its phase.", "energies": {"about": "The film's energy over that of its crystal and the gases, for the area of its two faces, so it's their mean. The cell takes up 8 NH3 and gives off 12 H2O, as free molecules at 0 K.", "surface_energy_J_per_m2": {"r²SCAN+rVV10": 5.923, "r²SCAN": 5.611, "PBEsol": 5.228, "LDA": 5.758, "spread_as_percent_of_the_main_value": 12}, "the_compound's_usual_phase": "α (corundum, R-3c)", "the_film's_energy_over_that_phase's_crystal_and_the_gases_meV_per_cation": {"r²SCAN+rVV10": 948.4, "r²SCAN": 898.5, "PBEsol": 837.2, "LDA": 922.0}, "coverage": "3.25 × (3 O replaced by 2 N) per nm²", "energy_of_the_change_from_the_bare_film_eV": {"for": "each (3 O replaced by 2 N)", "r²SCAN+rVV10": 6.27, "r²SCAN": 6.17, "PBEsol": 5.636, "LDA": 6.073, "methods_agree_on_the_sign": "yes"}}, "r²SCAN+rVV10_stress": {"about": "The film's stress beyond its crystal's, as the mean of its two faces. It's positive where a face would shrink, and x is along the cell's first axis.", "surface_stress_N_per_m": {"xx": -1.6, "yy": 0.55, "xy": 0.0}}, "levels_eV": {"the_top's_vacuum_over_the_bottom's": {"r²SCAN+rVV10": 0.0, "r²SCAN": 0.0, "PBEsol": 0.0, "LDA": 0.0}}, "r²SCAN+rVV10_structure": {"about": "Coordinations are Hoppe's effective ones, with their weighted bond lengths. An anion's charge is Bader's, with its hydrogens'. A face's anions are those down to 1.2 Å under its outer layer of cations.", "space_group_within_0.05_A": "P2_1", "its_cut_leaves_two_like_faces": true, "the_crystal": {"coordination": 5.8, "bond_A": 1.899, "bader_charge_e": 2.52, "anions": ["6 O on 4 cations at 1.91 Å, -1.68 e"]}, "layers_of_cations_from_the_top": {"coordination": [3.4, 4.3, 5.3, 5.7, 5.8, 5.8, 5.8, 5.8, 5.7, 5.3, 4.3, 3.4], "bond_A": [1.779, 1.854, 1.906, 1.89, 1.901, 1.899, 1.899, 1.901, 1.89, 1.906, 1.854, 1.779], "bader_charge_e": [2.41, 2.46, 2.49, 2.52, 2.52, 2.52, 2.52, 2.52, 2.52, 2.49, 2.46, 2.41]}, "spacings_between_them_A": [1.33, 1.428, 1.395, 1.357, 1.383, 1.361, 1.383, 1.357, 1.395, 1.428, 1.33], "their_changes_from_the_crystal's_percent": [-3.0, 4.1, 1.7, -1.0, 0.8, -0.7, 0.8, -1.0, 1.7, 4.1, -3.0], "each_face's_anions_and_any_foreign_ones_inside": {"top": ["1 N on 3 cations at 1.81 Å, -2.30 e", "2 N on 4 cations at 1.93 Å, -2.37 e", "2 O on 2 cations at 1.73 Å, -1.62 e", "2 O on 3 cations at 1.82 Å, -1.67 e"], "bottom": ["1 N on 3 cations at 1.81 Å, -2.30 e", "2 N on 4 cations at 1.93 Å, -2.37 e", "2 O on 2 cations at 1.73 Å, -1.62 e", "2 O on 3 cations at 1.82 Å, -1.67 e"], "inside": ["2 N on 4 cations at 1.92 Å, -2.37 e"]}, "cell_A": [[4.75, 0.0, 0.0], [0.0, 12.963, 0.0], [0.0, 0.0, 30.9]], "fractional_positions": {"O": "0.7723 0.7627 0.7734; 0.1155 0.9679 0.7712; 0.1512 0.2113 0.7544; 0.6452 0.0917 0.7374; 0.8174 0.9122 0.6988; 0.1919 0.0773 0.6975; 0.3021 0.9153 0.6571; 0.6712 0.0798 0.6555; 0.3393 0.2470 0.6554; 0.3032 0.5890 0.6550; 0.6952 0.4165 0.6524; 0.6512 0.7470 0.6524; 0.8471 0.9142 0.6150; 0.1616 0.4166 0.6128; 0.8083 0.2510 0.6120; 0.1878 0.7527 0.6114; 0.8335 0.5827 0.6082; 0.1591 0.0827 0.6064; 0.3483 0.2500 0.5710; 0.6454 0.7502 0.5704; 0.6951 0.0843 0.5667; 0.2963 0.5842 0.5653; 0.3460 0.9173 0.5632; 0.6527 0.4169 0.5619; 0.8383 0.5844 0.5262; 0.1525 0.0839 0.5255; 0.8037 0.9172 0.5222; 0.1897 0.4169 0.5220; 0.1475 0.7510 0.5192; 0.8453 0.2504 0.5187; 0.3451 0.9173 0.4813; 0.6476 0.4166 0.4808; 0.6896 0.7507 0.4780; 0.3038 0.2505 0.4778; 0.6525 0.0838 0.4745; 0.3382 0.5833 0.4738; 0.1526 0.7508 0.4380; 0.8461 0.2504 0.4368; 0.7962 0.5835 0.4347; 0.1951 0.0834 0.4333; 0.1454 0.4174 0.4296; 0.8481 0.9176 0.4290; 0.6590 0.0850 0.3936; 0.3335 0.5850 0.3918; 0.6877 0.4150 0.3886; 0.3081 0.9167 0.3880; 0.6614 0.7511 0.3872; 0.3471 0.2535 0.3850; 0.1511 0.4207 0.3476; 0.1950 0.7512 0.3476; 0.8031 0.5786 0.3450; 0.8390 0.9207 0.3446; 0.1711 0.0879 0.3445; 0.8021 0.2524 0.3429; 0.6918 0.0904 0.3025; 0.3173 0.2555 0.3012; 0.1449 0.0761 0.2625; 0.6509 0.9563 0.2456; 0.6147 0.1998 0.2288; 0.2720 0.4052 0.2266", "Al": "0.0073 0.0831 0.7488; 0.9812 0.8580 0.7484; 0.9090 0.6667 0.7422; 0.9945 0.3288 0.7409; 0.4505 0.2021 0.7153; 0.5242 0.4383 0.7046; 0.5137 0.9980 0.6958; 0.4531 0.6753 0.6924; 0.9740 0.5224 0.6605; 0.9973 0.8127 0.6588; 0.0058 0.0169 0.6526; 0.0184 0.3259 0.6513; 0.5023 0.1490 0.6130; 0.4958 0.8516 0.6115; 0.5043 0.3524 0.6092; 0.4877 0.6466 0.6089; 0.9917 0.6868 0.5673; 0.9964 0.4832 0.5669; 0.0000 0.1843 0.5666; 0.9979 0.9811 0.5663; 0.4992 0.0199 0.5225; 0.4952 0.8156 0.5222; 0.4973 0.3149 0.5220; 0.4943 0.5184 0.5214; 0.9942 0.6492 0.4786; 0.9972 0.8527 0.4780; 0.9953 0.3521 0.4778; 0.9992 0.1478 0.4774; 0.4979 0.1866 0.4337; 0.4999 0.9834 0.4334; 0.4963 0.6844 0.4331; 0.4918 0.4809 0.4327; 0.9877 0.5210 0.3911; 0.0041 0.8153 0.3908; 0.9958 0.3161 0.3885; 0.0021 0.0187 0.3869; 0.5182 0.8418 0.3487; 0.5056 0.1508 0.3474; 0.4972 0.3550 0.3411; 0.4739 0.6453 0.3395; 0.9530 0.4924 0.3076; 0.0137 0.1697 0.3042; 0.0239 0.7294 0.2954; 0.9502 0.9657 0.2846; 0.4944 0.8388 0.2591; 0.4089 0.5011 0.2578; 0.4809 0.3098 0.2516; 0.5070 0.0846 0.2512", "N": "0.6320 0.3204 0.7330; 0.1579 0.7501 0.7126; 0.7116 0.5728 0.7123; 0.1398 0.4170 0.7006; 0.6396 0.7507 0.2994; 0.2114 0.5949 0.2877; 0.6576 0.4176 0.2874; 0.1319 0.8474 0.2670"}}, "run_times": ["a crystal's r²SCAN+rVV10 relaxation in VASP, with steps from PET-MAD (10 atoms): 409 s on 8 vCPUs (AMD EPYC).", "a search of the faces with the learned potential PET-MAD, 9 runs (116 to 120 atoms): 308 to 1,105 s each on 16 vCPUs (AMD EPYC, Intel Xeon).", "a film's r²SCAN+rVV10 relaxation in VASP, with steps from PET-MAD, 12 runs (116 to 120 atoms): 727 to 2,483 s each on 32 vCPUs (AMD EPYC, Intel Xeon).", "relaxations with the learned potential PET-MAD, 5 runs (116 to 120 atoms): 42 to 69 s each on 8 vCPUs (AMD EPYC, Intel Xeon).", "a film's single points in VASP, in r²SCAN+rVV10, r²SCAN, PBEsol and the LDA, with Bader's charges by critic2, 2 runs (116 to 120 atoms): 1,621 to 1,698 s each on 32 vCPUs (AMD EPYC).", "a crystal's single points in VASP, in r²SCAN+rVV10, r²SCAN, PBEsol and the LDA, with Bader's charges by critic2, 2 runs (10 atoms): 185 to 321 s each on 8 vCPUs (AMD EPYC).", "a molecule's r²SCAN+rVV10 relaxation in VASP, and its single points in the other functionals, 2 runs (3 to 4 atoms): 344 to 457 s each on 16 vCPUs (AMD EPYC, Intel Xeon).", "a crystal's one-shot HSE06 single point in VASP, after one in r²SCAN+rVV10 (10 atoms): 212 s on 8 vCPUs (AMD EPYC).", "a crystal's one-shot HSE06 single point in VASP, after one in r²SCAN+rVV10 (10 atoms): 375 s on 16 vCPUs (AMD EPYC)."]}